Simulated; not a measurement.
{"formula": "CuP4", "space_group": "P2_1/c", "property": "plasma frequency and Fermi velocity", "method": {"name": "r²SCAN", "program": "The DFT code and BoltzTraP2 26.3.1", "known_error": "In our tests on 28 metals, its plasma frequencies missed the measured ones by 13% in the median and were mostly too high, most of all in the magnets Fe and FeSn, at 1.7 and 2.6 times the measured."}, "notes": ["BoltzTraP2 interpolated the bands from 355 irreducible k-points. The sums over the Fermi surface are at 300 K, without spin–orbit coupling. The plasma frequency is Drude's, unscreened. All electrons are taken to have one mean free path λ, which isn't calculated. Correlations that make electrons heavier are left out."], "structure": {"cell": {"a": 4.9, "b": 4.916, "c": 7.048, "beta": 98.14}, "sites": [["Cu", "2a", 0, 0, 0], ["P", "4e", 0.2249, 0.1973, 0.7542], ["P", "4e", 0.3921, 0.6323, 0.0922]], "relaxed_in": "r²SCAN", "starting_structure": "a calculated one from the Alexandria database"}, "values": {"plasma_frequency_eV": 3.0, "rms_fermi_velocity_1e5_m_per_s": 4.35, "resistivity_times_mean_free_path_1e-16_ohm_m2": 25.8, "lowest_plasma_frequency_eV": 2.76, "highest_plasma_frequency_eV": 3.26, "resistivity_times_mean_free_path_along_best_axis_1e-16_ohm_m2": 22.7, "resistivity_times_mean_free_path_along_worst_axis_1e-16_ohm_m2": 28.4}, "ground_state": {"method": "r²SCAN", "program": "dft", "energy_above_hull_meV_per_atom": 91, "magnetic_order": "none"}, "notes_on_the_results": {"notes": ["The plasma frequency is 3.26 eV along b, 2.96 at 25° from the normal to the bc plane and 2.76 at 7° from [10−1], with a root mean square of 3.00. On their own k-mesh, these sums have 0.31 states per eV and atom at the Fermi level.", "The resistivity times λ is 22.7 × 10⁻¹⁶ Ω m² along b, 27.0 at 5° from [101] and 28.4 at 24° from a, with a harmonic mean of 25.8."]}, "run_times": {"this_property": ["r²SCAN single point with band energies, 3 runs (10 atoms, 280 k-points): from 7 s (bands at 124 k-points) to 11 s (bands at 320 k-points) on 16 vCPUs (AMD EPYC), summing to 28 s.", "BoltzTraP2, band interpolation and Boltzmann transport, 2 runs (10 atoms, 5 bands): 3 s (124 irreducible k-points) and 3 s (355 irreducible k-points) on 4 vCPUs (AMD EPYC).", "Together these used 7.9 vCPU-minutes."]}}